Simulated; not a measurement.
{"material": "6 layers of BN, stacked as Ab Bc Ca Bc Ab Bc", "series": ["6 layers of BN: the stacking changes"], "method": "Plane-wave PAW DFT in VASP, with static nuclei and a dipole correction, for a free-standing stack. It's relaxed in r²SCAN+rVV10 at 550 eV and 15×15 k-points, and again in each of rev-vdW-DF2, optB86b-vdW and LDA, on that method's own lattice. The lattice is the lone layer's. HSE06-D3(BJ) gives single points on the r²SCAN+rVV10 structures, at 450 eV and 9×9 k-points. Levels are generalised Kohn–Sham ones, on the mesh and the lines of symmetry, or for HSE06 on its mesh and at the main method's edges and valleys. Spin–orbit coupling is left out unless it's named, and starts with spin were tried in r²SCAN+rVV10. Each layer's type of structure is assumed, and it may never have been made in that form. The stacking is chosen, and keeps its threefold symmetry. It needn't be the lowest. The FFT grids are set by hand, so that compared runs share them, and VASP warns wherever one is under its accurate size.", "definitions": "A stacking's letters are its planes' sites from the bottom, with capitals for the anions and a space between layers. Two layers are parallel if the sites run the same way from the first plane of each to its second. The binding energy is against the layers alone on the same lattice, per area of one interface, and a spacing is between the facing planes of atoms. The potential's step is the electrostatic potential in the vacuum above less that below, and so is positive where the dipole points up. An electron's vacuum level is that much higher below than above. The polarisation is the dipole per area, which is ε₀ times the step. The moved electrons are those that cross the middle of a gap as the layers are put together.", "known_errors": ["Against measurements, r²SCAN+rVV10's mean absolute error, as a share of their mean, is 16% for the steps of BN's and four dichalcogenides' parallel stacks of 2 to 6 layers (chiefly Wang et al., arXiv:2108.07659, and Cao et al., arXiv:2407.20303; 14 values, mostly too low; 18% in changes between like cases, with 13 of 16 the right way; mark met); 0.3% for hexagonal layers' lattice constants, against their bulk crystals' (11 values, mostly too high; 2.2% in changes between like cases, with 53 of 53 the right way; mark met); 1.6% for the distances between layers' middles, against their bulk crystals' (13 values, mostly too high; 3.4% in changes between like cases, with 67 of 67 the right way; mark met). The marks are our own, and were set beforehand.", "r²SCAN+rVV10's steps are 10% off measured ones in bilayers and 20% in thicker stacks, for BN and dichalcogenides. It puts MoS₂'s above those of WS₂, MoSe₂ and WSe₂, where the one study of all four puts it lowest.", "The LDA has no long-range dispersion. Its binding energies in an early sample of bilayers differ from r²SCAN+rVV10's by 34% (144 cases, mostly below, and 50% at worst).", "Band edges and gaps weren't checked against measurements. These methods' gaps, HSE06's included, are usually under a free layer's quasiparticle gap."], "layers": [{"layer": "BN", "structure": "a flat honeycomb", "r²SCAN+rVV10": {"own_lattice_constant_A": 2.498, "strain_percent": 0.0, "size_of_its_own_step_V": 0.0}}], "each_layer_against_the_one_below": ["parallel", "parallel", "parallel", "parallel", "parallel"], "lattice_constant_A": {"r²SCAN+rVV10": 2.498, "rev-vdW-DF2": 2.509, "optB86b-vdW": 2.51, "LDA": 2.489}, "binding_energy_meV_per_A2": {"r²SCAN+rVV10": 21.71, "LDA": 10.28}, "spacings_from_the_bottom_A": {"r²SCAN+rVV10": [3.277, 3.263, 3.26, 3.261, 3.275], "rev-vdW-DF2": [3.272, 3.261, 3.26, 3.258, 3.269], "optB86b-vdW": [3.258, 3.249, 3.248, 3.247, 3.255], "LDA": [3.228, 3.232, 3.232, 3.229, 3.224]}, "potential's_step_mV": {"r²SCAN+rVV10": 114.6, "rev-vdW-DF2": 133.1, "optB86b-vdW": 138.8, "LDA": 151.1, "HSE06-D3(BJ)": 108.0}, "methods_agree_on_its_sign": "yes", "polarisation_pC_per_m": {"r²SCAN+rVV10": 1.015, "rev-vdW-DF2": 1.178, "optB86b-vdW": 1.229, "LDA": 1.338, "HSE06-D3(BJ)": 0.956}, "rise_of_the_mean_potential_at_the_atoms_from_each_layer_to_the_next_mV": {"r²SCAN+rVV10": [143.4, 122.5, -121.1, -123.1, 90.3], "rev-vdW-DF2": [163.0, 137.4, -136.0, -138.1, 103.0], "rev-vdW-DF2 with spin–orbit coupling": [163.0, 137.4, -136.0, -138.1, 103.0], "optB86b-vdW": [163.2, 141.2, -140.2, -141.8, 112.5], "LDA": [163.5, 141.8, -141.8, -142.7, 126.4], "HSE06": [134.6, 115.7, -115.0, -116.8, 87.6]}, "electrons_moved_up_across_each_gap_1e12_per_cm2": {"r²SCAN+rVV10": [-3.27, -3.25, 3.26, 3.27, -2.99]}, "gap_eV": {"r²SCAN+rVV10": 4.729, "rev-vdW-DF2": 4.1, "rev-vdW-DF2 with spin–orbit coupling": 4.1, "optB86b-vdW": 4.111, "LDA": 3.98, "HSE06": 5.478}, "valence_and_conduction_edges_against_the_vacuum_above_eV": {"r²SCAN+rVV10": [-5.979, -1.25], "rev-vdW-DF2": [-5.905, -1.805], "rev-vdW-DF2 with spin–orbit coupling": [-5.905, -1.805], "optB86b-vdW": [-5.869, -1.758], "LDA": [-5.986, -2.006], "HSE06": [-6.516, -1.038]}, "their_places": {"r²SCAN+rVV10": ["K, with 100%, 0%, 0%, 0%, 0% and 0% on the layers from the bottom", "M, with 5%, 16%, 49%, 20%, 9% and 2% on the layers from the bottom"], "rev-vdW-DF2 with spin–orbit coupling": ["K, with 100%, 0%, 0%, 0%, 0% and 0% on the layers from the bottom", "M, with 5%, 16%, 51%, 19%, 8% and 1% on the layers from the bottom"], "HSE06": ["K, with 100%, 0%, 0%, 0%, 0% and 0% on the layers from the bottom", "M, with 6%, 17%, 47%, 20%, 9% and 2% on the layers from the bottom"]}, "r²SCAN+rVV10_structure": {"cell_A": [[2.1632, -1.2489, 0.0], [2.1632, 1.2489, 0.0], [0.0, 0.0, 30.0]], "fractional_positions": {"N": "0.0000 0.0000 0.2277; 0.3333 0.3333 0.3369; 0.6667 0.6667 0.4457; 0.3333 0.3333 0.5544; 0.0000 0.0000 0.6631; 0.3333 0.3333 0.7722", "B": "0.3333 0.3333 0.2277; 0.6667 0.6667 0.3370; 0.0000 0.0000 0.4457; 0.6667 0.6667 0.5544; 0.3333 0.3333 0.6631; 0.6667 0.6667 0.7722"}}, "run_times": ["r²SCAN+rVV10 relaxation in VASP, 3 runs (2 atoms): 38 to 73 s each on 8 vCPUs (AMD EPYC).", "r²SCAN+rVV10 relaxation in VASP (12 atoms): 628 s on 16 vCPUs (Intel Xeon).", "r²SCAN+rVV10 single point and bands in VASP (12 atoms): 242 s on 32 vCPUs (AMD EPYC).", "rev-vdW-DF2 relaxation in VASP, 2 runs (2 atoms): 42 to 56 s each on 8 vCPUs (AMD EPYC).", "rev-vdW-DF2 relaxation in VASP (12 atoms): 374 s on 16 vCPUs (AMD EPYC).", "rev-vdW-DF2 single point and bands in VASP (12 atoms): 127 s on 16 vCPUs (AMD EPYC).", "rev-vdW-DF2 single point and bands with spin–orbit coupling in VASP (12 atoms): 698 s on 32 vCPUs (AMD EPYC).", "optB86b-vdW relaxation in VASP, 2 runs (2 atoms): 42 to 58 s each on 8 vCPUs (AMD EPYC).", "optB86b-vdW relaxation in VASP (12 atoms): 479 s on 16 vCPUs (AMD EPYC).", "optB86b-vdW single point and bands in VASP (12 atoms): 153 s on 16 vCPUs (AMD EPYC).", "LDA relaxation in VASP, 2 runs (2 atoms): 17 to 36 s each on 8 vCPUs (AMD EPYC).", "LDA relaxation in VASP (12 atoms): 266 s on 16 vCPUs (AMD EPYC).", "LDA single point and bands in VASP (12 atoms): 82 s on 16 vCPUs (AMD EPYC).", "r²SCAN+rVV10 single points with spin in VASP (12 atoms): 876 s on 16 vCPUs (AMD EPYC).", "r²SCAN+rVV10 single points of the layers, together and alone, in VASP (12 atoms): 621 s on 16 vCPUs (AMD EPYC).", "HSE06-D3(BJ) single point in VASP (12 atoms): 278 s on 32 vCPUs (AMD EPYC)."]}